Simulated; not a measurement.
{"formula": "BiVS2", "space_group": "P-1", "property": "electric field gradients and quadrupole couplings", "method": {"name": "r²SCAN", "program": "dft", "known_error": "In our tests on 74 crystals, none a known magnet or with a U, 83 quadrupole couplings lay typically 10% from the measured ones, but small ones can be far off, and in four salts with nearly degenerate d orbitals Fe's Mössbauer splittings were mostly 1.6 to 3 times too large."}, "notes": ["The gradients are for atoms at rest. Vzz is the tensor's principal value of largest size. A coupling is the size of eQVzz/h, for the isotope's tabulated quadrupole moment Q (Stone, IAEA, INDC(NDS)-0833, 2021, and for Bi arXiv:2503.19488). A site's number counts its element's sites in the structure's order. The gradients are calculated with harder PAW data than usual, which can change the gradients at elements other than Bi by about a tenth.", "Spin–orbit coupling is left out, which can move the gradients at and beside Bi. In our tests it moved some heavy elements' by next to nothing, and Bi's in Bi₂Se₃ by over half.", "The gradients are those of the magnetic state, whose order, uneven filling of the orbitals or slight distortion can give a site a gradient or an asymmetry that the structure's symmetry forbids. Where it makes a site's atoms differ, the largest is given. An NQR line leaves out the hyperfine field of that order, which would split it.", "The remaining notes are on the crystal's structure and ground state.", "Without a U, r²SCAN can turn an insulating sulfide or selenide with moments into a metal, as r²SCAN did GaV₄S₈ in our tests, though most such metals had no gap in HSE06 either.", "r²SCAN can give a metal moments that are too large, or that the real one lacks, and can choose the wrong order."], "caution": "Some of these results are doubtful; see the notes after them.", "values": {"sites": {"Bi": {"Vzz_1e21_V_per_m2": 67.1, "asymmetry": 0.04, "Vzz_axis": "towards a neighbouring S", "isotope": "209Bi", "quadrupole_coupling_size_MHz": 684, "highest_NQR_line_MHz": 114}, "V": {"Vzz_1e21_V_per_m2": -5.23, "asymmetry": 0.37, "isotope": "51V", "quadrupole_coupling_size_MHz": 6.57, "highest_NQR_line_MHz": 1.39}, "S1": {"Vzz_1e21_V_per_m2": 4.81, "asymmetry": 0.11, "isotope": "33S", "quadrupole_coupling_size_MHz": 8.07, "highest_NQR_line_MHz": 4.05}, "S2": {"Vzz_1e21_V_per_m2": 3.48, "asymmetry": 0.39, "isotope": "33S", "quadrupole_coupling_size_MHz": 5.85, "highest_NQR_line_MHz": 3.0}}}, "structure": {"cell": {"a": 3.418, "b": 6.144, "c": 8.475, "alpha": 78.71, "beta": 88.47, "gamma": 89.93}, "sites": [["Bi", "2i", 0.1832, 0.2544, 0.4893], ["V", "2i", 0.2523, 0.7625, 0.0021], ["S", "2i", 0.2339, 0.375, 0.1565], ["S", "2i", 0.2563, 0.1299, 0.8304]], "relaxed_in": "r²SCAN", "starting_structure": "a calculated one from the Alexandria database"}, "ground_state": {"method": "r²SCAN", "program": "dft", "energy_above_hull_meV_per_atom": 53, "magnetic_order": "antiferromagnetic"}, "notes_on_the_results": {"notes": ["At Bi, a coarser mesh of k-points changes the gradient by 5%.", "By Löwdin's projections, Bi's p orbital along the axis of Vzz holds 0.71 electrons, and the two across it 1.02 each on average. These counts move charge from anions to cations, so they compare only between sites with like neighbours, and to about 0.03 electron. In our tests such counts followed large changes of a gradient, but not always those of about 10%.", "At V, S1 and S2, a coarser mesh of k-points may change the gradient by up to a quarter, or by 0.04 × 10²¹ V/m² where it is small."]}, "run_times": {"this_property": ["r²SCAN single point with electric field gradients (16 atoms, 600 k-points, spin-polarised, 800 eV cutoff): 3.1 min on 32 vCPUs (AMD EPYC).", "r²SCAN single point with electric field gradients (16 atoms, 288 k-points, spin-polarised, 800 eV cutoff): 3.1 min on 16 vCPUs (AMD EPYC).", "r²SCAN single point (16 atoms, 288 k-points, spin-polarised): 99 s on 16 vCPUs (AMD EPYC).", "Together these used 2.9 vCPU-hours."]}}